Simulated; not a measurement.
{"formula": "BaAu", "space_group": "Pnma", "property": "plasma frequency and Fermi velocity", "method": {"name": "r²SCAN", "program": "The DFT code and BoltzTraP2 26.3.1", "known_error": "In our tests on 28 metals, its plasma frequencies missed the measured ones by 13% in the median and were mostly too high, most of all in the magnets Fe and FeSn, at 1.7 and 2.6 times the measured."}, "notes": ["BoltzTraP2 interpolated the bands from 350 irreducible k-points. The sums over the Fermi surface are at 300 K, without spin–orbit coupling. The plasma frequency is Drude's, unscreened. All electrons are taken to have one mean free path λ, which isn't calculated. Correlations that make electrons heavier are left out."], "values": {"plasma_frequency_eV": 2.84, "rms_fermi_velocity_1e5_m_per_s": 4.02, "resistivity_times_mean_free_path_1e-16_ohm_m2": 26.4, "lowest_plasma_frequency_eV": 2.63, "highest_plasma_frequency_eV": 3.2, "resistivity_times_mean_free_path_along_best_axis_1e-16_ohm_m2": 21.3, "resistivity_times_mean_free_path_along_worst_axis_1e-16_ohm_m2": 30.9}, "structure": {"cell": {"a": 8.365, "b": 5.001, "c": 6.403}, "sites": [["Ba", "4c", 0.1857, 0.25, 0.1401], ["Au", "4c", 0.038, 0.25, 0.6378]], "relaxed_in": "r²SCAN", "starting_structure": "a measured one from the Crystallography Open Database"}, "ground_state": {"method": "r²SCAN", "program": "dft", "energy_above_hull_meV_per_atom": 0, "magnetic_order": "none"}, "notes_on_the_results": {"notes": ["The plasma frequency is 3.20 eV along b, 2.67 along c and 2.63 along a, with a root mean square of 2.84.", "The resistivity times λ is 21.3 × 10⁻¹⁶ Ω m² along b, 29.2 along c and 30.9 along a, with a harmonic mean of 26.4."]}, "run_times": {"this_property": ["r²SCAN single point with band energies (8 atoms, 168 k-points, bands at 60 k-points): 22 s on 4 vCPUs (AMD EPYC).", "r²SCAN single point with band energies, 4 runs (8 atoms, 168 k-points): from 10 s (bands at 148 k-points) to 28 s (bands at 320 k-points) on 16 vCPUs (AMD EPYC), summing to 62 s.", "BoltzTraP2, band interpolation and Boltzmann transport, 3 runs (8 atoms, 4 bands): from 2 s (60 irreducible k-points) to 3 s (350 irreducible k-points) on 4 vCPUs (AMD EPYC), summing to 7 s.", "Together these used 18 vCPU-minutes."]}}